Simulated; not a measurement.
{"formula": "Rb3Na3CrBr8", "space_group": "C2/m", "property": "orbital make-up of the electronic states", "method": {"name": "r²SCAN+U+rVV10 (U = 1 eV on Cr), with Löwdin's projections of the states", "program": "our DFT code", "known_error": "In our tests on eleven compounds of Cr to Ni, VASP's U, which acts on other orbitals than our DFT code's, gave the d states 1 to 9 points more of the valence edge, in one made the lowest empty state another band's, and moved the d states' centre up by up to 0.4 eV and the anion's p down by up to 0.6 in the five where those were compared, while another choice of orbitals often changes a share by 10 to 60% of itself."}, "notes": ["Our DFT code projects the states on free atoms' orbitals, made orthogonal by Löwdin's method, and our own script averages over energy, so counts and shares are approximate.", "A shell's centre is the mean energy of the middle 80% of its filled states, over all its element's atoms, and its marks are the means around their 10% and 90% points. Its count includes its share of the bonds, so a formally empty shell has one too.", "Energies are from the valence-band top, and states are counted down to −17 eV. A shell may have gaps between its marks, so its centre is a mean and needn't be a level. Weight in a distant band can pull a mark far out, and the centre too.", "The U lowers the filled states of the shell that it acts on and raises the empty ones, so these figures depend on its size.", "The shares of the highest filled and the lowest empty state are means over any states that are degenerate with them. Those within 0.3 eV can differ, since a flatter band nearby can outweigh that state.", "The rest of the states lies in shells that aren't named, such as most elements' outer s, or in no orbital, as between the atoms. Most metals' empty p shells aren't projected on, so their neighbours' counts and shares take in part of that weight.", "These states are calculated without spin–orbit coupling, which would split Br 4p and Rb 4p.", "The remaining notes are on the crystal's structure and ground state.", "In our tests on five chlorides and bromides, the gap in r²SCAN with a U was up to 1.5 eV too narrow.", "r²SCAN+U+rVV10 can choose the wrong magnetic order, or give one to a crystal that really has none.", "With a U, an order of the d orbitals can distort a crystal far more than it really does."], "caution": "The crystal's structure or ground state is in some doubt; see the notes after the results.", "values": {"filled_shells": {"Rb 4p": {"electrons_per_atom": 6.0, "centre_eV": -10.81, "lower_mark_eV": -11.0, "upper_mark_eV": -10.6}, "Cr 3d": {"electrons_per_atom": 4.6, "centre_eV": -1.81, "lower_mark_eV": -3.7, "upper_mark_eV": -0.4}, "Br 4p": {"electrons_per_atom": 5.7, "centre_eV": -2.61, "lower_mark_eV": -3.7, "upper_mark_eV": -1.9}}, "shares_within_0.3_eV_of_the_valence_band_top_percent": {"Cr 3d": 61, "Br 4p": 36, "the rest": 3}, "shares_within_0.3_eV_of_the_conduction_band_bottom_percent": {"Cr 3d": 69, "Br 4p": 26, "the rest": 5}, "shares_of_the_highest_filled_state_percent": {"Cr 3d": 59, "Br 4p": 38, "the rest": 3}, "shares_of_the_lowest_empty_state_percent": {"Cr 3d": 68, "Br 4p": 24, "the rest": 7}, "other_spins_edge_below_the_valence_band_top_eV": 1.68, "other_spins_edge_above_the_conduction_band_bottom_eV": 1.62, "top_and_bottom_have_opposite_spins": false}, "structure": {"cell": {"a": 14.99, "b": 8.49, "c": 9.246, "beta": 123.03}, "sites": [["Rb", "2a", 0, 0, 0], ["Rb", "4e", 0.25, 0.25, 0], ["Na", "2d", 0, 0.5, 0.5], ["Na", "4f", 0.25, 0.25, 0.5], ["Cr", "2c", 0, 0, 0.5], ["Br", "4i", 0.2434, 0, 0.715], ["Br", "4i", 0.2644, 0, 0.2912], ["Br", "8j", 0.0109, 0.219, 0.314]], "relaxed_in": "r²SCAN+U+rVV10 (U = 1 eV on Cr)", "starting_structure": "a calculated one from the Alexandria database"}, "ground_state": {"method": "r²SCAN+U+rVV10", "program": "our DFT code", "energy_above_hull_meV_per_atom": 47, "magnetic_order": "ferromagnetic", "kind_of_order_is_decided_in_this_method": false}, "notes_on_the_results": {"notes": ["The highest energy at which Rb 4p holds most of the states is −10.61 eV, and the next band begins 6.05 eV above that.", "The remaining notes are on the crystal's structure and ground state.", "The crystal's relaxation began in space group R-3m with 15 atoms in the primitive cell, and didn't keep that symmetry.", "The magnetic order is undecided, since the lowest states are too close to rank with confidence. The spins lie 8.5 Å or more apart and hardly couple, so they would be paramagnetic at all but the lowest temperatures.", "The electrons with a U may settle in several states, and this is the lowest that a search found in this cell."]}, "run_times": {"this_property": ["Our DFT code, r²SCAN+U+rVV10 single point with density of states (15 atoms, 4×4×4 k-mesh, 8×8×8 k-mesh for the density of states, spin-polarised): 3.4 min on 16 vCPUs (Intel Xeon)."]}}